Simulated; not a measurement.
{"material": "amorphous SiO₂/largely crystalline HfO₂ with an oxide layer of 75% Yb and 25% Sr", "family": "dipole layers between amorphous silica and largely crystalline hafnia", "design": {"dopant": "Yb", "codopant": "Sr", "share": 25}, "added_cations_1e14_per_cm2": {"Sr": 1.81, "Yb": 5.44}, "method": "Learned potentials made this structure. NEP89 quenched the two films, and PET-MAD relaxed them, and then, with every mass set to 25 u, melted the middle of the stack at 5000 K, held it at 3200 K for 4.5 ps, cooled it to 1400 K in 9 ps and then to 100 K, and relaxed it. r²SCAN in VASP at 420 eV (PAW, Γ point, dipole correction) then relaxed it for up to 12 steps, towards 0.12 eV/Å. Atoms tagged 0 stayed where the potentials put them, and those tagged 2 moved as one body. A threshold shift is the vacuum step of a blank, which is the same stack with a layer of HfO₂, less this stack's. The learned potential is poor for open 4f shells, so it melted Lu in place of Yb, and only the DFT relaxation tells the two apart. There Yb is trivalent, with its 4f electrons held in the core, so their levels are left out of the gap. Our DFT code has no PAW file of Eu, Gd or Yb with 4f in the core, so VASP calculated these cells. The undoped ones are our DFT code's.", "check_against_measurements": "This method missed its check: for six elements, differences between mean shifts were 0.32 V off, where 0.25 was allowed and predicting no change gives 0.44. That supports a large change's direction, and not its size. The other quantities are unchecked. Measured with Sr alone, in other stacks: the most negative of five caps of unknown dose (Kirsch et al., Applied Physics Letters, 2008), whose shifts were 0.25 to 0.6 V in size (Sivasubramani et al., VLSI Symposium 2007). No measured shift was compared for Yb.", "limits": "There is no silicon channel, gate metal or fixed charge, and the layer was put at the interface by hand. The potentials have no explicit long-range electrostatics. PET-MAD's energies favour large dipoles more than r²SCAN's do, so it probably exaggerates differences between layers. The slab's free faces can set its gap. The melt's height is fixed by an assumed volume for each oxide, which the added thickness mostly repeats.", "note": "This is one small glass. Its step scatters from glass to glass by 0.6 to 1.2 V, depending on the layer, so only the mean of many is a prediction. A state's shares are of its weight inside VASP's PAW spheres, and another division would give other shares.", "zero_of_the_shifts": "The blank only adds HfO₂ to HfO₂, which should shift nothing, yet its vacuum step lies 0.26 ± 0.05 V from that of the stack with no layer, for an unknown cause. So the zero of these shifts is unsure by about that much, and those from the blank were mostly more negative than the measured ones.", "threshold_shift_of_all_cells_V": {"mean": -0.468, "standard_error": 0.078, "cells": 127, "mean_from_the_stack_with_no_layer": -0.205}, "r2SCAN": {"vacuum_step_hafnia_less_silica_eV": -1.925, "slab_gap_eV": 3.214, "highest_filled_state_shares": {"O": 0.92, "Si": 0.01, "Hf": 0.0, "Sr": 0.0, "Yb": 0.06}, "lowest_empty_state_shares": {"O": 0.14, "Si": 0.0, "Hf": 0.86, "Sr": 0.0, "Yb": 0.0}, "threshold_shift_V": 0.366, "largest_force_left_eV_per_angstrom": 0.164, "dopants": {"Sr": {"effective_coordination_number": 4.72, "oxygen_bond_angstrom": 2.585, "share_of_its_oxygens_on_Si": 0.27, "share_of_its_oxygens_on_Hf": 0.82}, "Yb": {"effective_coordination_number": 5.35, "oxygen_bond_angstrom": 2.221, "share_of_its_oxygens_on_Si": 0.63, "share_of_its_oxygens_on_Hf": 0.5}}, "Si_O_Si_bridges": 39, "oxygens_on_one_Si": 17, "O_O_bonds": 0}, "structure_from_the_learned_potentials": {"cell_angstrom": [10.5, 10.5, 29.0], "elements": "O O Si O O O O Si Si O O Si O O O Si O O Si Si Si O O Si O O O Si O O Si Si O O O O O Si Si O O O Si Si O O Si O O Si O O O O O O O O O Si O Si Si O O O O Si Si O O Si O Hf O Hf O Hf Hf O O Hf Hf O O O O Hf O O O O O O O Hf O Hf O Hf O Hf O O Hf O O Hf O O O Hf O Hf O O O O O Hf O O O Hf O O O O Hf Hf O Hf Hf Hf O O O Hf O O O O O Hf O O O Sr O Yb O Yb Yb Yb O O O Yb Sr O O Yb O", "tags": "0111010001010011100100100000110011000100101011101110101000011010111101111122111211212222112221121111121221112222222211111211121212211212222112221111111111111111111", "positions_angstrom": [[2.293, 9.936, 7.11], [8.012, 0.593, 9.949], [2.17, 4.037, 12.438], [3.753, 6.994, 13.363], [10.026, 10.475, 7.315], [9.92, 1.102, 11.872], [7.614, 9.796, 6.006], [3.198, 8.731, 6.515], [0.568, 2.601, 8.583], [5.759, 10.155, 10.54], [9.346, 1.275, 5.218], [6.835, 1.952, 12.597], [1.461, 1.271, 8.59], [9.196, 4.045, 5.349], [3.052, 6.016, 15.819], [6.21, 7.198, 9.312], [5.694, 8.626, 12.854], [6.15, 9.936, 8.162], [1.002, 10.329, 8.009], [7.904, 6.565, 13.984], [3.392, 6.002, 7.391], [3.493, 7.612, 7.668], [7.558, 7.801, 9.787], [0.441, 7.893, 5.715], [5.853, 1.203, 6.2], [0.282, 7.858, 7.357], [1.754, 5.787, 7.458], [6.083, 5.442, 6.657], [4.872, 7.394, 10.077], [7.942, 2.665, 11.578], [0.398, 6.431, 8.167], [9.341, 2.633, 6.138], [3.32, 0.427, 11.652], [3.627, 2.637, 10.085], [2.081, 8.043, 5.443], [0.166, 2.857, 7.041], [4.703, 9.292, 6.034], [2.975, 4.037, 9.622], [6.062, 10.117, 6.545], [10.09, 9.16, 5.134], [3.292, 2.895, 12.716], [6.029, 2.026, 8.661], [2.546, 6.434, 14.362], [9.2, 10.286, 5.91], [0.986, 9.394, 9.296], [2.626, 4.799, 11.044], [0.722, 8.304, 10.436], [9.614, 5.577, 7.571], [9.785, 2.504, 9.572], [3.905, 1.904, 11.55], [1.472, 3.817, 9.063], [6.267, 6.156, 8.1], [2.012, 5.097, 13.615], [4.55, 5.86, 6.19], [0.768, 3.19, 12.466], [10.116, 6.56, 5.203], [7.469, 5.895, 5.884], [5.995, 3.833, 6.661], [8.076, 2.392, 7.118], [6.419, 0.533, 9.379], [7.299, 0.389, 12.899], [9.087, 5.544, 5.995], [8.946, 1.752, 10.715], [3.85, 4.76, 8.361], [1.41, 7.577, 14.397], [8.776, 5.321, 14.482], [1.99, 8.32, 11.447], [0.1, 1.891, 13.185], [6.465, 2.39, 7.143], [6.639, 2.802, 13.918], [0.465, 6.827, 9.719], [5.251, 7.365, 13.81], [2.857, 4.105, 20.278], [8.099, 2.119, 19.964], [4.627, 0.704, 21.857], [8.119, 1.965, 23.436], [7.984, 0.618, 15.982], [1.216, 7.51, 19.924], [6.22, 4.249, 18.159], [6.365, 3.116, 23.865], [3.158, 6.913, 19.86], [6.258, 0.678, 17.332], [9.865, 4.551, 22.333], [1.534, 3.928, 17.728], [4.626, 5.953, 21.851], [9.872, 0.675, 23.81], [1.116, 0.709, 21.852], [4.621, 7.213, 23.433], [9.631, 2.233, 14.479], [8.337, 7.518, 12.79], [9.874, 8.366, 23.863], [8.122, 8.681, 22.049], [4.624, 8.68, 22.044], [10.062, 1.989, 19.446], [7.831, 7.616, 15.291], [4.62, 1.966, 23.436], [1.003, 0.826, 16.994], [5.131, 7.046, 20.067], [6.443, 8.547, 20.174], [6.467, 7.211, 16.766], [1.009, 0.736, 13.908], [1.116, 1.966, 23.434], [8.046, 6.989, 18.171], [1.116, 3.433, 22.043], [1.118, 7.216, 23.43], [8.158, 3.937, 18.884], [4.581, 1.017, 18.398], [9.947, 0.445, 15.748], [6.376, 0.675, 23.807], [4.619, 3.427, 22.041], [2.868, 5.924, 23.795], [9.872, 9.803, 22.336], [8.115, 5.959, 21.852], [2.867, 4.546, 22.33], [8.116, 3.432, 22.045], [1.11, 5.956, 21.849], [1.9, 9.337, 19.616], [2.197, 1.676, 19.443], [10.083, 4.67, 20.292], [8.321, 8.992, 19.041], [6.78, 9.118, 17.435], [2.869, 8.363, 23.861], [6.79, 5.178, 16.494], [4.144, 2.393, 19.759], [9.738, 9.953, 20.258], [6.37, 5.924, 23.809], [9.631, 7.45, 20.041], [6.369, 8.365, 23.866], [0.655, 0.234, 18.946], [6.375, 9.799, 22.338], [8.127, 0.708, 21.854], [1.071, 3.404, 19.495], [8.486, 5.804, 19.756], [6.368, 4.55, 22.335], [1.102, 6.747, 18.15], [9.867, 3.117, 23.863], [2.869, 0.674, 23.803], [8.121, 7.213, 23.437], [2.868, 3.115, 23.861], [5.114, 6.408, 18.141], [9.771, 9.56, 17.68], [1.121, 8.683, 22.039], [9.866, 5.925, 23.805], [2.872, 9.799, 22.336], [6.308, 6.144, 13.719], [5.235, 0.399, 15.67], [5.258, 7.998, 15.307], [3.116, 1.862, 16.486], [9.831, 9.323, 14.733], [6.754, 9.805, 14.702], [4.285, 3.67, 18.166], [0.726, 9.181, 13.165], [4.104, 8.987, 11.348], [2.907, 5.592, 17.84], [10.012, 8.842, 11.364], [6.154, 2.728, 20.012], [5.502, 1.989, 11.699], [7.877, 3.524, 15.304], [10.187, 7.326, 16.202], [6.415, 5.41, 20.127], [7.586, 0.508, 19.026], [7.79, 9.069, 11.508], [6.707, 2.645, 17.074]]}, "structure_after_r2SCAN": {"cell_angstrom": [10.5, 10.5, 29.0], "elements": "O O Si O O O O Si Si O O Si O O O Si O O Si Si Si O O Si O O O Si O O Si Si O O O O O Si Si O O O Si Si O O Si O O Si O O O O O O O O O Si O Si Si O O O O Si Si O O Si O Hf O Hf O Hf Hf O O Hf Hf O O O O Hf O O O O O O O Hf O Hf O Hf O Hf O O Hf O O Hf O O O Hf O Hf O O O O O Hf O O O Hf O O O O Hf Hf O Hf Hf Hf O O O Hf O O O O O Hf O O O Sr O Yb O Yb Yb Yb O O O Yb Sr O O Yb O", "tags": "0111010001010011100100100000110011000100101011101110101000011010111101111122111211212222112221121111121221112222222211111211121212211212222112221111111111111111111", "positions_angstrom": [[2.293, 9.936, 7.11], [8.002, 0.616, 9.962], [2.228, 4.303, 12.383], [3.808, 7.462, 13.242], [10.026, 10.475, 7.315], [9.971, 1.348, 11.872], [7.614, 9.796, 6.006], [3.198, 8.731, 6.515], [0.568, 2.601, 8.583], [5.672, 10.27, 10.533], [9.346, 1.275, 5.218], [6.846, 2.163, 12.554], [1.461, 1.271, 8.59], [9.196, 4.045, 5.349], [3.079, 6.485, 15.661], [6.229, 7.213, 9.305], [5.871, 8.86, 12.779], [6.15, 9.936, 8.162], [1.002, 10.329, 8.009], [7.906, 6.756, 13.886], [3.392, 6.002, 7.391], [3.493, 7.612, 7.668], [7.559, 7.906, 9.712], [0.441, 7.893, 5.715], [5.853, 1.203, 6.2], [0.282, 7.858, 7.357], [1.754, 5.787, 7.458], [6.083, 5.442, 6.657], [4.911, 7.441, 10.104], [7.87, 2.806, 11.416], [0.398, 6.431, 8.167], [9.341, 2.633, 6.138], [3.234, 0.497, 11.84], [3.572, 2.644, 10.16], [2.081, 8.043, 5.443], [0.166, 2.857, 7.041], [4.703, 9.292, 6.034], [2.986, 4.05, 9.614], [6.062, 10.117, 6.545], [10.09, 9.16, 5.134], [3.242, 3.071, 12.773], [6.029, 2.026, 8.661], [2.567, 6.855, 14.195], [9.2, 10.286, 5.91], [0.995, 9.379, 9.269], [2.739, 4.945, 10.966], [0.691, 8.336, 10.439], [9.614, 5.577, 7.571], [9.754, 2.524, 9.513], [3.836, 1.98, 11.658], [1.476, 3.81, 9.09], [6.267, 6.156, 8.1], [2.13, 5.464, 13.473], [4.55, 5.86, 6.19], [0.781, 3.543, 12.365], [10.116, 6.56, 5.203], [7.469, 5.895, 5.884], [5.995, 3.833, 6.661], [8.076, 2.392, 7.118], [6.405, 0.551, 9.362], [7.393, 0.634, 12.848], [9.087, 5.544, 5.995], [8.914, 1.83, 10.681], [3.85, 4.76, 8.361], [1.42, 7.988, 14.212], [8.809, 5.579, 14.479], [1.978, 8.421, 11.42], [0.14, 2.257, 13.116], [6.465, 2.39, 7.143], [6.741, 3.112, 13.822], [0.431, 6.855, 9.727], [5.325, 7.695, 13.782], [2.88, 4.784, 20.072], [8.104, 2.709, 19.777], [4.664, 1.41, 21.646], [8.156, 2.672, 23.224], [8.049, 1.22, 15.87], [1.257, 8.214, 19.728], [6.217, 4.776, 18.04], [6.402, 3.823, 23.653], [3.183, 7.6, 19.689], [6.293, 1.161, 17.208], [9.902, 5.257, 22.122], [1.411, 4.677, 17.634], [4.664, 6.659, 21.64], [9.909, 1.381, 23.599], [1.153, 1.415, 21.641], [4.658, 7.919, 23.222], [9.672, 2.637, 14.375], [8.323, 7.49, 12.553], [9.912, 9.072, 23.651], [8.159, 9.388, 21.838], [4.661, 9.386, 21.833], [10.071, 2.633, 19.278], [7.866, 7.967, 15.074], [4.657, 2.672, 23.224], [1.084, 1.416, 16.83], [5.149, 7.661, 19.854], [6.513, 9.095, 19.917], [6.562, 7.658, 16.636], [1.093, 1.174, 13.893], [1.154, 2.672, 23.223], [8.173, 7.561, 17.957], [1.153, 4.139, 21.832], [1.155, 7.922, 23.218], [8.17, 4.536, 18.748], [4.586, 1.547, 18.212], [10.008, 0.871, 15.653], [6.413, 1.381, 23.596], [4.656, 4.133, 21.83], [2.906, 6.63, 23.584], [9.909, 10.509, 22.125], [8.152, 6.665, 21.641], [2.905, 5.252, 22.119], [8.154, 4.138, 21.834], [1.148, 6.663, 21.638], [1.968, 10.042, 19.468], [2.2, 2.331, 19.29], [10.113, 5.345, 20.108], [8.422, 9.579, 18.845], [6.924, 9.64, 17.17], [2.906, 9.07, 23.65], [6.881, 5.661, 16.42], [4.133, 2.965, 19.5], [9.806, 10.587, 20.064], [6.407, 6.63, 23.598], [9.668, 8.081, 19.857], [6.406, 9.071, 23.655], [0.722, 0.918, 18.776], [6.412, 10.505, 22.127], [8.164, 1.414, 21.643], [1.074, 4.064, 19.371], [8.507, 6.423, 19.56], [6.405, 5.256, 22.124], [1.182, 7.461, 17.966], [9.904, 3.823, 23.651], [2.906, 1.38, 23.592], [8.158, 7.919, 23.226], [2.905, 3.821, 23.65], [5.145, 6.948, 17.971], [9.833, 10.171, 17.495], [1.158, 9.389, 21.828], [9.903, 6.631, 23.594], [2.909, 10.505, 22.125], [6.268, 6.382, 13.768], [5.329, 0.818, 15.528], [5.301, 8.419, 15.235], [3.265, 2.202, 16.014], [9.835, 9.785, 14.563], [6.913, 10.17, 14.678], [4.27, 4.234, 17.954], [0.81, 9.654, 12.992], [4.1, 9.046, 11.365], [2.915, 6.19, 17.709], [10.019, 9.023, 11.335], [6.151, 3.301, 19.808], [5.422, 2.073, 11.818], [7.947, 3.772, 15.282], [10.216, 7.708, 16.002], [6.438, 6.01, 19.961], [7.607, 1.056, 18.889], [7.781, 9.146, 11.451], [6.685, 3.13, 17.008]]}, "run_times": ["melt and quench of 2 cells with the learned potential PET-MAD, 64 runs (163 atoms): 2,283 to 5,986 s each on 4 vCPUs (AMD EPYC, Intel Xeon).", "r²SCAN relaxation in VASP, 127 runs (163 atoms): 1,312 to 5,011 s each on 16 vCPUs (AMD EPYC, Intel Xeon).", "HSE06 single point in VASP, 4 runs (163 atoms): 970 to 1,998 s each on 16 vCPUs (AMD EPYC)."]}